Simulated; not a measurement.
{"reaction": "SiF3(NHiPr) → SiF3 + NHiPr", "what": "Loss of NHiPr from trifluoro(isopropylamino)silane as a radical, in the gas", "ligands": {"NHiPr": "isopropylamido"}, "about": "Each species is calculated as one uncharged molecule in vacuum, in its lowest form found, whatever its form in a real solid, liquid or vapour. Molecules are chosen to fill series, and some have never been made.", "series": ["Loss of X from SiF3X as a radical, in the gas", "Loss of NHiPr from Si(NHiPr)Z3 as a radical, in the gas"], "method": {"program": "The DFT code, in Gaussian basis sets, with all electrons and scalar relativity (X2C).", "structures": "Shapes, conformers and spins were searched with the learned potential OrbMol-v2. The lowest few of each spin were then relaxed in PBE0-D3(BJ), which also gave the harmonic vibrations. That used x2c-TZVPPall on C and H, and the energies' basis on other atoms.", "energies": "Single points on those structures, each with a search for lower electronic states, in x2c-TZVPPall (quadruple zeta from K on) with added diffuse functions, and with no counterpoise correction. Open shells are unrestricted, and so is a singlet where that lowers it. Each species has the spin that is lowest in ωB97M-V, which is the main method. ωB97M(2) is a double hybrid.", "CCSD(T)": "On restricted Hartree–Fock orbitals, in x2c-TZVPPall, plus MP2's change on going to x2c-QZVPPall with added diffuse functions. Hf to Hg instead have cc-pwCVTZ-PP and cc-pwCVQZ-PP, with core potentials. The valence is correlated, with any shells just under it, and the rest is frozen. It isn't extrapolated to a complete basis.", "thermal_terms": "An ideal gas at 1 bar, of rigid rotors with PBE0-D3(BJ)'s unscaled harmonic vibrations. The entropy of modes under about 100 cm⁻¹ is damped by Grimme's formula. Only one conformer counts, so entropies and free energies of floppy molecules are rough. All the methods share these terms, and the spin–orbit shift.", "charges_and_bond_orders": "Intrinsic charges and spin populations come from the DFT code's own form of intrinsic atomic orbitals, and bond orders are Wiberg–Mayer indices in similar orbitals.", "spin_orbit_coupling": "Only degenerate radicals' first-order lowering is counted, from their PBE0 orbitals, or for a free atom from the DFT code's built-in PBE atom."}, "check_against_measurements": "This reaction counts as unchecked, as the check had too few cases like it. On 36 measured main-group bond enthalpies (nearly all to H, halogens or alkyls, and none of them to Ga or In), ωB97M-V is off by a mean of 10 kJ/mol (3.1%), and passes the marks that were set beforehand.", "check_of_the_search": "Of 139 random reactions that were searched again, with 2.5 times the effort and other random starts, 0 of 263 species and 2 of 32 saddles came out over 4 kJ/mol lower. The largest fall in a barrier was 41 kJ/mol (13%). The reaction enthalpies moved by a mean of 0.1 kJ/mol (0.04%). That leaves out 1 whose repeat hadn't ended.", "products_less_reactants": {"enthalpy_at_298_K_kJ_per_mol": {"ωB97M-V": 478.9, "PBE0-D3(BJ)": 453.8, "r²SCAN-D4": 441.5, "ωB97M(2)": 476.3, "CCSD(T)": 476.6}, "agreement": "The 5 values agree on its sign. They span 37 kJ/mol, or 8% of ωB97M-V's.", "its_parts_kJ_per_mol": {"ωB97M-V electronic energy": 493.4, "spin–orbit shift": 0.0, "PBE0-D3(BJ) zero-point energy": -16.2, "heating to 298 K": 1.7}, "PBE0-D3(BJ)_entropy_at_298_K_J_per_mol_K": 181, "ωB97M-V_Gibbs_energy_at_1_bar_kJ_per_mol": {"298 K": 425, "500 K": 386, "700 K": 347}, "D3(BJ)_dispersion's_part_of_PBE0's_value_kJ_per_mol": 9.8}, "the_broken_bond_in_PBE0-D3(BJ)": {"ligand": "NHiPr", "distances_Å": {"Si–N": 1.667}, "bond_order": 0.92, "relaxed_force_constant_N_per_m": 530, "ligand's_intrinsic_charge_e": -0.33, "ligand's_Bader_charge_e": -0.74, "electronic_energy_to_part_the_unrelaxed_fragments_kJ_per_mol": 476, "their_relaxation_afterwards_kJ_per_mol": {"the rest": -1, "the ligand": -8}}, "ceilings_on_the_rate": {"method": "A rough ceiling, as no path was searched: the equilibrium constant, times the rate at which the two products would rejoin if every collision of hard spheres 5 Å across did so, and at most kT/h. A barrier to rejoining, a change of spin or the need to line up makes the real rate lower, perhaps by powers of ten. It's the forward rate alone, in the high-pressure limit, so a small molecule at a reactor's pressure can be far slower, and a surface far faster. The rates aren't checked against measurements, and an error of 10 kJ/mol changes one 8-fold at 300 °C. The methods share their entropies, whose error can be tenfold too, and isn't in the spread.", "200 °C": {"log10_of_the_rate_per_s": {"ωB97M-V": -33.4, "PBE0-D3(BJ)": -30.6, "r²SCAN-D4": -29.3, "ωB97M(2)": -33.1, "CCSD(T)": -33.1}, "spread_across_methods_in_powers_of_ten": 4.1, "in_ωB97M-V": {"set_by": "the products' parting", "ΔH_kJ_per_mol": 478, "log10_of_the_prefactor_of_exp(−ΔH/RT)_per_s": 19.4}}, "300 °C": {"log10_of_the_rate_per_s": {"ωB97M-V": -24.1, "PBE0-D3(BJ)": -21.8, "r²SCAN-D4": -20.7, "ωB97M(2)": -23.9, "CCSD(T)": -23.9}, "spread_across_methods_in_powers_of_ten": 3.4, "in_ωB97M-V": {"set_by": "the products' parting", "ΔH_kJ_per_mol": 477, "log10_of_the_prefactor_of_exp(−ΔH/RT)_per_s": 19.3}}, "400 °C": {"log10_of_the_rate_per_s": {"ωB97M-V": -17.6, "PBE0-D3(BJ)": -15.7, "r²SCAN-D4": -14.7, "ωB97M(2)": -17.4, "CCSD(T)": -17.4}, "spread_across_methods_in_powers_of_ten": 2.9, "in_ωB97M-V": {"set_by": "the products' parting", "ΔH_kJ_per_mol": 476, "log10_of_the_prefactor_of_exp(−ΔH/RT)_per_s": 19.3}}}, "species": [{"species": "SiF3(NHiPr)", "name": "trifluoro(isopropylamino)silane", "formula": "C3H8F3NSi", "spin": "singlet", "starts_relaxed": {"by the learned potential": 24, "by DFT, until clearly higher": 3}, "in_PBE0-D3(BJ)": {"bonds_to_the_centre": [{"ligand": "F", "count": 3, "distances_Å": {"Si–F": 1.578}, "bond_order": 0.67, "relaxed_force_constant_N_per_m": 568, "ligand's_intrinsic_charge_e": -0.56}, {"ligand": "NHiPr", "count": 1, "distances_Å": {"Si–N": 1.667}, "bond_order": 0.92, "relaxed_force_constant_N_per_m": 530, "ligand's_intrinsic_charge_e": -0.33}], "angles_degrees": {"F–Si–F": [104, 107, 109], "F–Si–N": [109, 112, 115]}, "centre's_charge_e": {"intrinsic": 1.99, "Bader": 3.29}, "dipole_moment_D": 3.13, "highest_filled_level_eV": -7.74, "orbital_gap_eV": 7.37, "zero_point_energy_kJ_per_mol": 316.9, "entropy_at_298_K_J_per_mol_K": 414, "strongest_harmonic_infrared_bands_[cm⁻¹,km/mol]": [[940, 93], [954, 190], [982, 166], [1077, 112], [1449, 102]], "atoms_Å": "Si 0.000 0.000 0.000; F -0.367 0.909 -1.236; F -1.393 -0.315 0.677; F 0.591 -1.367 -0.512; C 2.244 2.878 1.341; C 0.986 2.064 1.588; C 0.647 1.982 3.068; N 1.115 0.736 0.997; H 2.144 3.885 1.752; H 3.103 2.404 1.824; H 2.453 2.955 0.274; H 0.155 2.558 1.072; H 0.516 2.978 3.495; H -0.270 1.413 3.226; H 1.454 1.486 3.615; H 1.885 0.193 1.354"}}, {"species": "SiF3", "name": "silicon trifluoride", "formula": "F3Si", "spin": "doublet", "⟨S²⟩_in_ωB97M-V": 0.751, "starts_relaxed": {"by the learned potential": 16, "by DFT, until clearly higher": 3}, "in_PBE0-D3(BJ)": {"bonds_to_the_centre": [{"ligand": "F", "count": 3, "distances_Å": {"Si–F": 1.581}, "bond_order": 0.73, "relaxed_force_constant_N_per_m": 555, "ligand's_intrinsic_charge_e": -0.54}], "angles_degrees": {"F–Si–F": [108]}, "centre's_charge_e": {"intrinsic": 1.63, "Bader": 2.55}, "centre's_intrinsic_spin_population": 0.83, "dipole_moment_D": 1.11, "highest_filled_level_eV": -7.92, "orbital_gap_eV": 4.48, "zero_point_energy_kJ_per_mol": 22.1, "entropy_at_298_K_J_per_mol_K": 283, "strongest_harmonic_infrared_bands_[cm⁻¹,km/mol]": [[282, 20], [399, 58], [826, 75], [954, 371]], "atoms_Å": "Si 0.000 0.000 0.000; F -1.015 0.765 0.940; F -0.079 0.652 -1.438; F 1.459 0.234 0.562"}}, {"species": "NHiPr", "name": "isopropylaminyl radical", "formula": "C3H8N", "smiles": "CC(C)[NH]", "spin": "doublet", "⟨S²⟩_in_ωB97M-V": 0.754}], "run_times": ["search over shapes, conformers and spins, with the learned potential OrbMol-v2, 3 runs (4 to 16 atoms): 19 to 37 s each on 4 vCPUs (AMD EPYC).", "PBE0-D3(BJ) relaxations and vibrations, in the DFT code (16 atoms): 102 s on 8 vCPUs (AMD EPYC).", "single points in four functionals, with PBE0's charges and bond orders, in the DFT code (16 atoms): 96 s on 8 vCPUs (AMD EPYC).", "PBE0-D3(BJ) relaxations and vibrations, in the DFT code, 2 runs (4 to 12 atoms): 34 to 43 s each on 4 vCPUs (AMD EPYC).", "single points in four functionals, with PBE0's charges and bond orders, in the DFT code, 2 runs (4 to 12 atoms): 13 to 61 s each on 4 vCPUs (AMD EPYC).", "CCSD(T) in a triple-zeta basis, and MP2 in a quadruple-zeta one, in the DFT code (16 atoms): 187 s on 16 vCPUs (AMD EPYC).", "CCSD(T) in a triple-zeta basis, and MP2 in a quadruple-zeta one, in the DFT code (4 atoms): 16 s on 4 vCPUs (AMD EPYC).", "CCSD(T) in a triple-zeta basis, and MP2 in a quadruple-zeta one, in the DFT code (12 atoms): 126 s on 8 vCPUs (AMD EPYC).", "PBE0-D3(BJ) single points of the two unrelaxed fragments, in the DFT code (4 atoms): 6 s on 4 vCPUs (Intel Xeon)."]}